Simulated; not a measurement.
{"formula": "Si3N4", "space_group": "Fd-3m", "property": "point defect", "of": {"defect": "As on Si's site", "site": ["Si", "8a", 0.125, 0.125, 0.125]}, "method": {"name": "r²SCAN supercell at one k-point, searched from several starting structures in PBEsol, corrected for its size, and set against HSE06's band edges", "program": "VASP 6.6.1, with our DFT code for the band edges and the permittivity, and pydefect 0.10.1 for the correction"}, "notes": ["N₂ is taken as no richer than at 1000 K and 1 bar, and all else is at 0 K.", "The remaining notes are on the crystal's structure and ground state.", "The gap in r²SCAN is typically 20 to 30% too narrow, by our tests."], "caution": "Some of these results are doubtful; see the notes after them.", "structure": {"origin_choice": 2, "cell": {"a": 7.73}, "sites": [["Si", "8a", 0.125, 0.125, 0.125], ["Si", "16d", 0.5, 0.5, 0.5], ["N", "32e", 0.2574, 0.2574, 0.2574]], "relaxed_in": "r²SCAN", "starting_structure": "a calculated one from the Open Quantum Materials Database"}, "values": {"host_band_gap_eV": 4.75, "stable_charges": [1, 0], "further_charges_may_be_stable": true, "transition_levels": [{"charges": "+1/0", "above_valence_band_eV": null, "below_conduction_band_eV": null}], "formation_energy_with_fermi_level_at_valence_band_top_eV": {"+1": 0.54, "0": null, "-1": 8.95, "-2": 13.77, "-3": 19.26}, "formation_energy_with_fermi_level_in_mid_gap_eV": 2.92, "growth_for_these_energies": {"favours_the_defect": "most", "chemical_potentials_from_elements_at_0_K_eV": {"As": 0.0, "Si": -1.24}, "in_equilibrium_with": ["elemental As", "N₂ gas at 1000 K and 1 bar"]}, "unpaired_electrons": {"+1": 0, "0": 1}}, "ground_state": {"method": "r²SCAN", "program": "our DFT code", "energy_above_hull_meV_per_atom": 161, "magnetic_order": "none"}, "notes_on_the_results": {"notes": ["Charges from +1 to −3 were calculated, in a supercell of 84 atoms whose images lie 9.5 Å apart. There, at one mean-value k-point, away from Γ, VASP relaxed 18 defect structures with PBEsol, and then, with r²SCAN, the best at each charge that the defect held. A relaxation stops, often at its first step in the second functional, once it is predicted to gain under 4 meV more in the first or 8 meV in the second, and that gain is counted. One that runs out of steps may have up to 50 meV left. The size correction (after Kumagai and Oba) uses a static permittivity of 12.0. Of two sites it is on the one that is lowest at a charge of +1, by 0.38 eV in PBEsol. Its other charges were started only there, and on another site its levels may differ.", "Aligned by the mean electrostatic potential, HSE06's valence-band top lies 0.69 eV below r²SCAN's, and its conduction-band bottom 0.05 eV above r²SCAN's, whose gap is 4.02 eV with the supercell's settings. Unless it is said below, a deep level stays put while those edges move, so its depth changes by that edge's shift.", "It isn't known whether the defect can turn negative.", "At a charge of +1, it has 4 N at 1.81 Å, where Si had 4 N at 1.77 Å. At a charge of 0 the defect has the localised electron. 27% of its orbital is on one As, with 58% in all on four N nearby. The As's 4 bonds to N, of 1.81 Å, lengthen by between 0.09 and 0.14 Å.", "At a charge of −1 it or the atoms near it can rearrange, but the best such structure that was found misses being stable by 0.01 eV where it comes nearest: it has 4 N at 1.90 to 2.18 Å, where Si had 4 N at 1.77 Å, and lies 0.4 Å off the site.", "The following capture's numbers are only for information, and aren't settled, since the energy of one of its two charges isn't. At a charge of 0 the defect can capture a hole from the valence-band top, which frees 3.64 eV. The atoms then move, by 1.1 amu^½ Å in mass-weighted distance, and give 1.19 eV to phonons, so the emission peaks at 2.45 eV. Of that relaxation, 0.26 eV is the correction for the cell's size, mostly for the ions' polarisation beyond it. The motion and its forces are only those within the cell. By the forces that set off that motion, the phonons' mean energy is 94 meV, and so the Huang–Rhys factor is 13. That makes the band 0.79 eV wide at half its height in the cold, and 0.81 eV at 300 K. The two states' parabolas cross 1.3 eV up, which is the classical barrier to capture without light. Any error in HSE06's gap passes into these energies.", "At a charge of 0 the electron is loosely trapped. In our tests such ones came out up to 1.1 eV deeper than in HSE06, so that charge's energy and levels aren't settled.", "These numbers aren't settled, and are only for information. With the Fermi level at the valence-band top, the formation energy came out at 4.18 eV at a charge of 0. A localised carrier's energy is from an orbital of the distorted cell without it, and moves with its band edge from r²SCAN to HSE06. Counted from the valence-band top, the runs put the level (+1/0) at 3.64 eV.", "The size correction reaches 1.6 eV, so the energy at a charge of −3 is less sure. Only the nearest neighbours are listed, so longer bonds may be left out. HSE06 often makes so wide a gap too narrow, by a few tenths of an eV or, in the widest, by over 2 eV, so levels may lie further from one edge or both than is given, and one just inside the true gap may be missed. The edges' error also passes into the formation energies of charged states, and of those with a shallow or localised carrier.", "The remaining notes are on the crystal's structure and ground state.", "The crystal lies 161 meV per atom above another structure of this formula, a measured one (COD 2102550) in space group P6_3/m."], "on_the_method": {"known_error": "Twenty donors' levels were 0.15 eV from measured ones on average, but the seven deeper than 0.1 eV were 0.4 off and the worst 1.4; formation energies were 0.5 eV off for Schottky and Frenkel pairs, nearly all in halides, and a like calculation of neutral oxygen vacancies was 0.8 eV off."}}, "run_times": {"this_property": ["Our DFT code, r²SCAN single point (14 atoms, 5×5×5 k-mesh): 6 s on 4 vCPUs (AMD EPYC).", "Our DFT code, HSE06 single point with band energies (14 atoms, 4×4×4 k-mesh, bands at 1 k-point): 15 s on 16 vCPUs (AMD EPYC).", "Our DFT code, r²SCAN single point with band energies (14 atoms, 6×6×6 k-mesh, bands at 4 k-points): 5 s on 4 vCPUs (AMD EPYC).", "Our DFT code, r²SCAN DFPT Γ-point phonons, permittivity and Born charges with their ground state (14 atoms, 5×5×5 k-mesh, further k-points of its own for the field's response): 12 s on 16 vCPUs (AMD EPYC).", "pydefect, finite-size charge corrections, 23 runs: 2 to 4 s each on 4 vCPUs (AMD EPYC), summing to 54 s.", "Its runs, timed or not, include those on the perfect crystal, and any on an element, but not those behind its hull of competing phases."]}}